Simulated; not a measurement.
{"formula": "Rb3InNp3S8", "space_group": "R-3m", "property": "electric field gradients and quadrupole couplings", "method": {"name": "r²SCAN+rVV10", "program": "dft", "known_error": "In our tests on 74 crystals, none a known magnet or with a U, 83 quadrupole couplings lay typically 10% from the measured ones, but small ones can be far off, and in four salts with nearly degenerate d orbitals Fe's Mössbauer splittings were mostly 1.6 to 3 times too large."}, "notes": ["The gradients are for atoms at rest. Vzz is the tensor's principal value of largest size. A coupling is the size of eQVzz/h, for the isotope's tabulated quadrupole moment Q (Stone, IAEA, INDC(NDS)-0833, 2021). A site's number counts its element's sites in the structure's order.", "Spin–orbit coupling is left out, which can move the gradients at and beside In and Np. In our tests it moved some heavy elements' by next to nothing, and Bi's in Bi₂Se₃ by over half.", "The gradients are those of the magnetic state, whose order, uneven filling of the orbitals or slight distortion can give a site a gradient or an asymmetry that the structure's symmetry forbids. Where it makes a site's atoms differ, the largest is given. An NQR line leaves out the hyperfine field of that order, which would split it.", "The remaining notes are on the crystal's structure and ground state.", "A partly filled 5f shell has several states in r²SCAN, and a calculation can end in one that is up to 0.1 eV per atom above the lowest, with another gap and another ranking of the magnetic orders.", "The ground state's moments on neptunium are the spins alone, without the orbital moments that spin–orbit coupling brings. The real moments on neptunium, and their order, may be quite different, or they may vanish.", "r²SCAN puts the filled 5f levels of neptunium too high and the empty ones too low, which can close a gap, and then makes its magnetic order unreliable.", "r²SCAN+rVV10 can give a metal moments that are too large, or that the real one lacks, and can choose the wrong order."], "caution": "Some of these results are doubtful; see the notes after them.", "structure": {"cell": {"a": 8.056, "c": 23.299}, "sites": [["Rb", "9d", 0.5, 0, 0.5], ["In", "3a", 0, 0, 0], ["Np", "9e", 0.5, 0, 0], ["S", "6c", 0, 0, 0.2682], ["S", "18h", 0.1623, 0.8377, 0.0633]], "relaxed_in": "r²SCAN+rVV10", "starting_structure": "a calculated one from the Alexandria database"}, "values": {"sites": {"Rb": {"Vzz_1e21_V_per_m2": -6.32, "asymmetry": 0.51, "isotope": "87Rb", "quadrupole_coupling_size_MHz": 20.4, "highest_NQR_line_MHz": 10.6}, "In": {"Vzz_1e21_V_per_m2": 0.18, "asymmetry": 0.0, "Vzz_axis": "along c", "isotope": "115In", "quadrupole_coupling_size_MHz": 3.38, "highest_NQR_line_MHz": 0.563}, "Np": {"Vzz_1e21_V_per_m2": null}, "S1": {"Vzz_1e21_V_per_m2": 0.45, "asymmetry": 0.0, "isotope": "33S", "quadrupole_coupling_size_MHz": 0.759, "highest_NQR_line_MHz": 0.38}, "S2": {"Vzz_1e21_V_per_m2": 5.46, "asymmetry": 0.04, "isotope": "33S", "quadrupole_coupling_size_MHz": 9.16, "highest_NQR_line_MHz": 4.58}}}, "ground_state": {"method": "r²SCAN+rVV10", "program": "dft", "energy_above_hull_meV_per_atom": 50, "magnetic_order": "ferromagnetic", "kind_of_order_is_decided_in_this_method": false}, "notes_on_the_results": {"notes": ["In 10²¹ V/m², Vzz comes out as +11.7 (asymmetry 0.52) at Np. That isn't given as a value, since the f shell may be partly filled, and this calculation can't be relied on for which of its orbitals are filled.", "By Löwdin's projections, In's p orbital along the axis of Vzz holds 0.54 electrons, and the two across it 0.52 each on average. These counts move charge from anions to cations, so they compare only between sites with like neighbours, and to about 0.03 electron. In our tests an imbalance of under 0.2 electron followed the gradient poorly.", "At Rb, S1 and S2, a coarser mesh of k-points may change the gradient by up to a quarter, or by 0.04 × 10²¹ V/m² where it is small.", "The remaining notes are on the crystal's structure and ground state.", "The magnetic order is undecided, since the lowest states are too close to rank with confidence."]}, "run_times": {"this_property": ["r²SCAN+rVV10 single point with electric field gradients, 2 runs (15 atoms, spin-polarised): 1.9 min (6×6×6 k-mesh) and 3.9 min (448 k-points) on 16 vCPUs (Intel Xeon).", "r²SCAN+rVV10 single point (15 atoms, 6×6×6 k-mesh, spin-polarised): 1.9 min on 16 vCPUs (Intel Xeon).", "Together these used 2.1 vCPU-hours."]}}